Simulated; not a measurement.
{"material": "amorphous Sb₂₈Ge₂₁Si₆Te₄₅", "nominal_atomic_percent": {"Ge": 21.0, "Sb": 28.0, "Si": 6.0, "Te": 45.0}, "how_its_cells_were_made": "A learned potential (a NEP) cooled 6 melts of about 100 atoms (starting temperature 1200 K) at 0.7 K/ps, under 0.3 GPa, and another, PET-MAD, annealed them. VASP, in r²SCAN+rVV10 without spin, then relaxed each glass's atoms and volume at 0 K. The melts were cooled under a load, which was chosen to bring six trial glasses near their measured densities. So fast a quench leaves more disorder than a real glass has, and the composition may really crystallise or unmix.", "cell": "Number 5 of 6. One cell's values scatter about the glass's.", "atoms_in_the_cell": {"Ge": 21, "Sb": 28, "Si": 6, "Te": 45}, "structure": {"method": "A learned potential's quench, last relaxed in r²SCAN+rVV10 by our DFT code.", "cubic_cell_side_angstrom": 14.846, "positions_angstrom": {"Ge": [[7.42, 9.6, 7.48], [2.38, 12.54, 4.35], [14.72, 6.16, 7.65], [9.07, 14.05, 2.93], [1.02, 5.73, 13.56], [8.46, 6.86, 11.91], [1.04, 14.35, 5.51], [2.34, 3.79, 14.48], [10.45, 9.56, 10.8], [9.81, 9.44, 8.37], [14.05, 3.45, 1.59], [1.02, 4.02, 7.13], [9.28, 1.66, 7.48], [11.76, 2.33, 1.59], [6.29, 6.57, 13.22], [8.01, 8.46, 3.73], [2.84, 10.99, 11.14], [6.11, 3.34, 7.29], [9.82, 2.07, 9.87], [1.43, 3.38, 4.74], [5.92, 0.27, 10.24]], "Sb": [[8.48, 9.59, 12.53], [2.17, 8.17, 13.21], [3.25, 6.49, 5.08], [0.74, 0.07, 1.69], [12.67, 2.22, 12.34], [4.66, 13.27, 2.88], [6.5, 4.31, 14.71], [11.72, 14.66, 2.59], [8.81, 14.09, 12.77], [6.4, 10.68, 3.57], [3.75, 9.08, 3.87], [10.42, 11.87, 13.83], [6.23, 8.54, 0.21], [10.09, 5.78, 1.34], [0.71, 10.79, 7.54], [4.06, 3.53, 12.4], [12.32, 3.17, 5.76], [14.46, 1.49, 4.16], [10.53, 1.69, 14.16], [10.65, 8.82, 4.23], [3.61, 7.88, 1.15], [10.58, 11.67, 4.82], [1.03, 5.62, 3.41], [7.03, 0.63, 4.14], [6.59, 13.55, 14.74], [1.47, 10.51, 2.8], [0.2, 1.95, 14.38], [13.6, 8.09, 1.54]], "Si": [[13.56, 9.34, 12.08], [2.04, 3.35, 10.75], [6.68, 10.78, 11.14], [9.49, 5.53, 8.53], [2.57, 14.32, 11.42], [3.42, 2.1, 4.53]], "Te": [[11.55, 0.24, 10.64], [10.99, 7.29, 7.46], [10.07, 3.61, 3.12], [7.16, 11.82, 6.03], [11.74, 7.58, 11.96], [2.09, 7.63, 7.31], [6.92, 7.54, 5.97], [8.77, 4.09, 6.5], [0.88, 1.13, 10.58], [14.06, 2.27, 7.83], [14.53, 9.89, 14.41], [6.83, 0.68, 7.42], [9.36, 4.38, 13.8], [14.27, 9.71, 5.22], [12.32, 13.93, 14.71], [13.3, 12.06, 4.03], [3.2, 3.93, 8.6], [13.65, 6.08, 5.12], [3.43, 1.06, 2.13], [11.22, 11.47, 7.56], [3.32, 0.52, 6.46], [3.28, 11.13, 6.41], [5.64, 3.29, 4.53], [3.92, 5.05, 1.46], [11.03, 9.24, 1.43], [14.6, 13.41, 7.58], [7.78, 12.96, 10.3], [1.06, 12.59, 12.43], [3.66, 13.1, 9.53], [8.48, 11.84, 1.3], [7.61, 2.32, 11.19], [0.7, 8.78, 10.68], [4.33, 0.53, 12.93], [5.07, 11.01, 13.03], [3.13, 11.89, 0.87], [5.46, 9.66, 9.24], [7.28, 6.29, 1.98], [11.08, 0.51, 6.05], [12.37, 11.39, 11.13], [4.12, 6.55, 11.71], [7.39, 6.48, 9.51], [11.14, 4.31, 10.01], [0.17, 5.02, 11.18], [7.68, 1.06, 1.37], [13.38, 5.7, 14.72]]}}, "density": {"method": "The volume that VASP's r²SCAN+rVV10 gave after the learned potential's quench.", "known_error": "It was about 4% under the measured density in 32 chalcogenide glasses and films.", "g_per_cm3": 5.5}, "thermal_conductivity": {"method": "Calculated by the harmonic theory of Allen and Feldman, in r²SCAN+rVV10 without spin, by our plane-wave PAW DFT code. That relaxed the cell's atoms again at its volume, to 0.003 eV/Å, and found its force constants by perturbation theory, at 300 eV and Γ. They were interpolated to 4×4×4 wavevectors. The long-ranged forces of the Born charges are left out in this cell, where the filled and empty levels at that k-point, which may be a defect's, lie within 0.5 eV, and the levels there are smeared by 0.05 eV. A mode's diffusivity sums its couplings to the others by the heat flux, and we gave that sum's delta function a Gaussian's standard deviation of 0.31 meV, which is four spacings of the lower half of the modes. The modes have Bose–Einstein statistics, and the structure is frozen at every temperature. Anharmonicity, the long free paths of sound waves, any electrons' heat and a film's interfaces are left out.", "known_error": "It usually reads low, and it failed its check on changes. For about 35 chalcogenide glasses and films at room temperature, it gave a median of about 0.75 of the measured value, and 0.6 to 1.15 for eight in ten. Most bulk selenides read about 0.7, as did Ge₂Sb₂Te₅, the best-measured film, while one laboratory's films and two Te-rich glasses mostly read high. It followed the changes among bulk Ge–Ga–Se glasses, but among like tellurides it did worse than assuming none. Other temperatures are unchecked, and many such glasses soften or crystallise below 600 K.", "cautions": ["Some of these results are doubtful; see the notes after them."], "at_300_k_w_per_m_k": 0.14, "along_x_y_and_z_at_300_k_w_per_m_k": [0.141, 0.138, 0.142], "by_temperature_w_per_m_k": {"100 K": 0.133, "150 K": 0.137, "200 K": 0.139, "250 K": 0.14, "300 K": 0.14, "400 K": 0.141, "500 K": 0.141, "600 K": 0.141}, "notes_on_the_results": {"cautions": ["In this cell, some interpolated modes away from Γ are imaginary, and are left out."]}}, "run_times": ["r²SCAN+rVV10 relaxation, perturbation theory and Allen–Feldman sums in our DFT code (100 atoms): 1,044 s on 16 vCPUs (AMD EPYC)."]}